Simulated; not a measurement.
{"formula": "Ca3SbBO3", "space_group": "P6_3/mmc", "property": "point defect", "of": {"defect": "C on Sb's site"}, "method": {"name": "HSE06 supercell at one k-point, with the atoms held where r²SCAN left them after a search in PBEsol, and corrected for its size", "program": "VASP 6.6.1, with our DFT code for the band gap and the permittivities, and pydefect 0.10.1 for the correction"}, "notes": ["Charges from +3 to −1 were calculated, in a supercell of 64 atoms whose images lie 10.3 Å apart. There, at one mean-value k-point, away from Γ, VASP relaxed 19 defect structures with PBEsol, and then, with r²SCAN, the best at each charge that the defect held. A relaxation stops, often at its first step in the second functional, once it is predicted to gain under 4 meV more in the first or 8 meV in the second, and that gain is counted. One that runs out of steps may have up to 50 meV left. The size correction (after Kumagai and Oba) uses a static permittivity of 10.0 to 13.8 by axis.", "Each charge's spin was chosen at a k-point that splits degenerate levels, and in PBEsol unless another came close there, so a higher one may be the true one. Only the nearest neighbours are listed, so longer bonds may be left out.", "The remaining notes are on the crystal's structure and ground state.", "The gap in r²SCAN is typically 20 to 30% too narrow, by our tests.", "With spin–orbit coupling a gap in r²SCAN is usually too narrow, so it needn't be nearer the real one than the gap without."], "caution": "Some of these results are doubtful; see the notes after them.", "structure": {"cell": {"a": 5.132, "c": 12.781}, "sites": [["Ca", "2b", 0, 0, 0.25], ["Ca", "4f", "1/3", "2/3", 0.6135], ["Sb", "2a", 0, 0, 0], ["B", "2c", "1/3", "2/3", 0.25], ["O", "6h", 0.4879, 0.9758, 0.25]], "relaxed_in": "r²SCAN", "starting_structure": "a calculated one, made by putting other elements into a structure from the Materials Project or the Crystallography Open Database and relaxing it with the learned potential PET-OMat"}, "values": {"host_band_gap_eV": 2.89, "stable_charges": [2, 1, 0, -1], "transition_levels": [{"charges": "+2/+1", "above_valence_band_eV": 0.09, "below_conduction_band_eV": 2.8}, {"charges": "+1/0", "above_valence_band_eV": 0.9, "below_conduction_band_eV": 2.0}, {"charges": "0/-1", "above_valence_band_eV": 1.43, "below_conduction_band_eV": 1.47}]}, "ground_state": {"method": "r²SCAN", "program": "our DFT code", "energy_above_hull_meV_per_atom": 0, "magnetic_order": "none"}, "notes_on_the_results": {"notes": ["VASP then ran HSE06 on four of the defect's structures and on the perfect cell, with the atoms held. Those are the states that were stable in r²SCAN or might become so, and the hybrid hasn't tested any other charge. The valence-band top is the perfect cell's highest level, moved by r²SCAN's step from its k-point to the true top, and the gap of 2.9 eV is HSE06's by our DFT code. These values leave out spin–orbit coupling, which narrows the ground state's gap by 0.16 eV.", "As the Fermi level rises through the gap, the defect's charge goes from +2 to +1, then 0, then −1. (+2/+1) lies 0.09 eV above the valence-band top and 2.80 eV below the conduction-band bottom. (+1/0) lies 0.90 eV above the valence-band top and 2.00 eV below the conduction-band bottom. (0/−1) lies 1.43 eV above the valence-band top and 1.47 eV below the conduction-band bottom.", "Counting from the valence-band top, the study from r²SCAN's energies, in the same gap, has (+2/+1) at 0.03 eV; (+1/0) at 0.72 eV; (0/−1) at 1.33 eV.", "At a charge of −1, it has 6 Ca at 2.73 to 3.19 Å, where Sb had 8 Ca at 3.20 to 3.30 Å (of which 2 Ca are now 3.52 Å away), and lies 0.4 Å off the site. At a charge of 0, with one unpaired electron and 82% of the atoms' spin on one C, it has 5 Ca at 2.79 to 3.22 Å, where Sb had 8 Ca at 3.20 to 3.30 Å (of which 3 Ca are now 3.59 to 3.65 Å away), and lies 0.5 Å off the site. At a charge of +1, with two unpaired electrons and 86% of the atoms' spin on one C, it has 5 Ca at 2.93 to 3.18 Å, where Sb had 8 Ca at 3.20 to 3.30 Å (of which 3 Ca are now 3.61 to 3.74 Å away), and lies 0.4 Å off the site. At a charge of +2, with three unpaired electrons and 89% of the atoms' spin on one C, it has 7 Ca at 3.08 to 3.75 Å and 2 O at 3.71 to 3.74 Å, where Sb had 8 Ca at 3.20 to 3.30 Å (of which 1 Ca is now 3.80 Å away), and lies 0.4 Å off the site.", "That near the valence-band top, and at so high a charge, (+2/+1) may not lie in the gap at all, given the error of the correction for the cell's size.", "In the study in r²SCAN, the last hole at a charge of +2 is bound hardly more deeply, if at all, than one that traps itself in the perfect crystal, which gains perhaps 0.22 eV with its self-interaction avoided. So it may belong or pass to the host, and that charge may not be stable. HSE06 often makes so wide a gap too narrow, by a few tenths of an eV or, in the widest, by over 2 eV, so levels may lie further from one edge or both than is given, and one just inside the true gap may be missed."], "on_the_method": {"known_error": "Only two deep acceptors' levels were checked, which were 0.06 and 0.13 eV deeper than measured."}}, "run_times": {"this_property": ["Our DFT code, r²SCAN single point (16 atoms, 50 k-points): 10 s on 4 vCPUs (Intel Xeon).", "Our DFT code, HSE06 single point with band energies (16 atoms, 50 k-points, bands at 1 k-point): 49 s on 16 vCPUs (Intel Xeon).", "Our DFT code, r²SCAN single point with band energies (16 atoms, 108 k-points, bands at 4 k-points): 16 s on 4 vCPUs (Intel Xeon).", "Our DFT code, r²SCAN DFPT Γ-point phonons, permittivity and Born charges with their ground state (16 atoms, 81 k-points, further k-points of its own for the field's response): 46 s on 16 vCPUs (AMD EPYC).", "pydefect, finite-size charge corrections, 23 runs: 2 to 3 s each on 4 vCPUs (Intel Xeon), summing to 51 s.", "Its runs, timed or not, include those on the perfect crystal, and the semilocal search for the defect's structures."]}}